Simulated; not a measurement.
{"formula": "BaCa4Cu2N4", "space_group": "P4/ncc", "property": "orbital make-up of the electronic states", "method": {"name": "r²SCAN, with Löwdin's projections of the states", "program": "our DFT code", "known_error": "In our tests on 61 crystals, our DFT code and VASP agreed within 0.05 eV on a centre and 1 point on a share nine times in ten, but another choice of orbitals often changes a share by 10 to 60% of itself, and typically moves a centre by 0.1 eV, or by 0.3 for an early metal's d and 0.7 for a metal's p."}, "notes": ["Our DFT code projects the states on free atoms' orbitals, made orthogonal by Löwdin's method, and our own script averages over energy, so counts and shares are approximate.", "A shell's centre is the mean energy of the middle 80% of its filled states, over all its element's atoms, and its marks are the means around their 10% and 90% points. Its count includes its share of the bonds, so a formally empty shell has one too.", "What a shell has below the lowest energy that is counted, as in the 2s bands of N, O and F, is left out, so its count can be short.", "Energies are from the valence-band top, and states are counted down to −12 eV, or −17 for Ba 5p. A shell may have gaps between its marks, so its centre is a mean and needn't be a level. Weight in a distant band can pull a mark far out, and the centre too.", "The shares of the highest filled and the lowest empty state are means over any states that are degenerate with them. Those within 0.3 eV can differ, since a flatter band nearby can outweigh that state.", "The rest of the states lies in shells that aren't named, such as most elements' outer s, or in no orbital, as between the atoms. Most metals' empty p shells aren't projected on, so their neighbours' counts and shares take in part of that weight.", "The empty d shells of Ba and Ca are projected on for the shares, and not for the counts.", "The d shells of Ba and Ca are wide enough to take in part of the neighbours' states, so their weight in the filled states can be too high.", "These states are calculated without spin–orbit coupling, which would split Ba 5p."], "caution": "The crystal's structure or ground state is in some doubt; see the notes after the results.", "values": {"filled_shells": {"Ba 5p": {"electrons_per_atom": 6.0, "centre_eV": -13.2, "lower_mark_eV": -13.9, "upper_mark_eV": -12.3}, "Cu 3d": {"electrons_per_atom": 9.5, "centre_eV": -2.73, "lower_mark_eV": -3.7, "upper_mark_eV": -1.0}, "N 2p": {"electrons_per_atom": 4.8, "centre_eV": -1.9, "lower_mark_eV": -3.8, "upper_mark_eV": -0.3}}, "shares_within_0.3_eV_of_the_valence_band_top_percent": {"N 2p": 58, "Cu 3d": 25, "Ca 3d": 11, "Ba 5d": 3, "the rest": 3}, "shares_within_0.3_eV_of_the_conduction_band_bottom_percent": {"Ba 5d": 28, "Ca 3d": 21, "N 2p": 10, "Cu 3d": 7, "the rest": 34}, "shares_of_the_highest_filled_state_percent": {"N 2p": 62, "Cu 3d": 25, "Ca 3d": 9, "Ba 5d": 1, "the rest": 3}, "shares_of_the_lowest_empty_state_percent": {"Ba 5d": 25, "Ca 3d": 22, "Cu 3d": 10, "N 2p": 6, "the rest": 37}}, "structure": {"origin_choice": 2, "cell": {"a": 8.228, "c": 12.42}, "sites": [["Ba", "4c", 0.25, 0.25, 0.1555], ["Ca", "16g", 0.0839, 0.6306, 0.0877], ["Cu", "8f", 0.097, 0.903, 0.25], ["N", "16g", 0.0693, 0.6245, 0.8963]], "relaxed_in": "r²SCAN", "starting_structure": "a measured one from the Crystallography Open Database"}, "ground_state": {"method": "r²SCAN", "program": "our DFT code", "energy_above_hull_meV_per_atom": 0, "magnetic_order": "none"}, "notes_on_the_results": {"notes": ["The highest energy at which Ba 5p holds most of the states is −12.40 eV, with no empty range between that and the next filled states.", "The remaining notes are on the crystal's structure and ground state.", "In r²SCAN, a gap as narrow as this crystal's is often half the real one, or less."]}, "run_times": {"this_property": ["Our DFT code, r²SCAN single point with density of states, 2 runs (44 atoms, 48 k-points, 245-point k-mesh for the density of states): 95 s each on 16 vCPUs (AMD EPYC).", "Of these, the runs added for the analysis of the shells (methods run: r²SCAN) used 25 vCPU-minutes.", "Of these, the runs added for the analysis of the band edges (methods run: r²SCAN) used 25 vCPU-minutes.", "A calculation may also rest on runs that weren't added for it."]}}